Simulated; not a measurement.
{"formula": "LaPt", "space_group": "Pnma", "property": "electric field gradients and quadrupole couplings", "method": {"name": "r²SCAN", "program": "dft", "known_error": "These runs use's own PAW data, which differ from the ground state's."}, "notes": ["The gradients are for atoms at rest. Vzz is the tensor's principal value of largest size. A coupling is the size of eQVzz/h, for the isotope's tabulated quadrupole moment Q (Stone, IAEA, INDC(NDS)-0833, 2021).", "Spin–orbit coupling is left out, which can move the gradients at and beside Pt. In our tests it moved some heavy elements' by next to nothing, and Bi's in Bi₂Se₃ by over half.", "We haven't compared a gradient at Pt with measurement, so the known error doesn't cover it."], "caution": "Some of these results are doubtful; see the notes after them.", "values": {"sites": {"La": {"Vzz_1e21_V_per_m2": 7.04, "asymmetry": 0.5, "isotope": "139La", "quadrupole_coupling_size_MHz": 35.1, "highest_NQR_line_MHz": 7.32}, "Pt": {"Vzz_1e21_V_per_m2": 13.9, "asymmetry": 0.83, "Vzz_axis": "at 86° to its shortest bond (to La)"}}}, "structure": {"cell": {"a": 7.537, "b": 4.615, "c": 5.81}, "sites": [["La", "4c", 0.184, 0.25, 0.1453], ["Pt", "4c", 0.0472, 0.25, 0.6598]], "relaxed_in": "r²SCAN", "starting_structure": "a calculated one from the Alexandria database"}, "ground_state": {"method": "r²SCAN", "program": "dft", "energy_above_hull_meV_per_atom": 0, "magnetic_order": "none"}, "notes_on_the_results": {"notes": ["By Löwdin's projections in the DFT code, Pt's d orbitals hold 9.02 electrons, and dxy + dx²−y² − (dxz + dyz)/2 − dz² is −0.03, with z along the axis of Vzz. These counts move charge from anions to cations, so they compare only between sites with like neighbours, and to about 0.03 electron. A positive imbalance makes Vzz more positive, but uneven p orbitals, which aren't counted, often outweigh it.", "The gradient at Pt is what is left of large parts that cancel.", "At La, a coarser mesh of k-points may change the gradient by up to a quarter, or by 0.04 × 10²¹ V/m² where it is small.", "Where the asymmetry is near 1, Vzz's sign and axis say little."]}, "run_times": {"this_property": ["r²SCAN single point with electric field gradients (8 atoms, 1,920 k-points): 2.8 min on 4 vCPUs (Intel Xeon).", "r²SCAN single point with electric field gradients on a coarser k-mesh as a check (8 atoms, 960 k-points): 46 s on 4 vCPUs (Intel Xeon).", "r²SCAN single point (8 atoms, 480 k-points): 33 s on 4 vCPUs (AMD EPYC).", "Together these used 16 vCPU-minutes."]}}